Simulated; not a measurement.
{"formula": "SrWO4", "space_group": "I4_1/a", "property": "the electronic and static permittivities, Born charges and optical vibrations at Γ", "method": {"name": "the dielectric response, starting from the crystal as relaxed in PBE", "program": "our DFT code", "run_in": "PBE", "as_run": ["Our DFT code calculated the response to a field and the vibrations at Γ by perturbation theory in PBE, for the relaxed crystal."], "by_quantity": ["birefringence: PBE, of the electrons alone, at long wavelengths; in size", "refractive index: PBE, of the electrons alone, at long wavelengths"], "in_general": "Perturbation theory gives the electronic permittivity and, except in most magnets, the Born charges. Where it can't take the ground state's functional, another stands in. Harmonic vibrations give the ions' part. Against measurements, r²SCAN's electronic permittivity was typically 5% off (HSE06's 2%), at worst 31% high or 66% low, and the top frequency 3%. Across 120 crystals, r²SCAN's static permittivity was typically 4% off below 20, and 21% above. Our DFT code gives the electrons' response and force constants. A repeat uses VASP. Our own scripts take slopes where runs give only forces or Berry phases, impose symmetry and sum rules, find the modes, and apply Gonze and Lee's formulas."}, "notes": ["Our DFT code calculated the response to a field and the vibrations at Γ by perturbation theory in PBE, for the relaxed crystal."], "structure": {"origin_choice": 2, "cell": {"a": 5.488, "c": 12.125}, "sites": [["Sr", "4a", 0, 0.25, 0.125], ["W", "4b", 0, 0.25, 0.625], ["O", "16f", 0.137, 0.0134, 0.7068]], "relaxed_in": "PBE", "starting_structure": "a calculated one from the Materials Project"}, "values": {"electronic_permittivity": 3.45, "static_permittivity": 9.6, "refractive_index": 1.857, "birefringence": 0.01, "lowest_optical_vibration_at_Γ_in_cm⁻¹": 74, "highest_vibration_at_Γ_without_the_longitudinal_shift_in_cm⁻¹": 899, "highest_vibration_at_Γ_with_the_longitudinal_shift_in_cm⁻¹": 899}, "notes_on_the_results": {"notes": ["Electronic permittivity ε∞, with the ions held: 3.44 in the plane of a and b and 3.47 along c, with a mean of 3.45. Well below the gap and above the vibrations, the mean gives a refractive index of 1.857, and the birefringence is 0.010, with the higher index for a field along c.", "Born charges in e, as means over directions: Sr +2.87, W +4.03, O −1.73 (principal values −3.10, −1.11 and −0.97).", "Static permittivity, with the ions free and the cell held: 10.1 in the plane of a and b and 8.53 along c, with a mean of 9.56. Of the 6.12 that the ions add to the mean, 3.18 comes from the vibration at 127 cm⁻¹ (kinetic energy 57% Sr, 31% O and 11% W), 0.85 from that at 125 cm⁻¹ (72% Sr and 25% W) and 0.53 from that at 246 cm⁻¹ (90% O). The polar vibrations' mean frequency, weighted by what each adds and taken over inverse squares, is 147 cm⁻¹.", "Optical vibrations at Γ, without the longitudinal shift, run from 74 to 899 cm⁻¹, and number 33. The lowest one's kinetic energy is 80% W and 15% O, and the highest one's 100% O. With the field that a long polar wave brings, the polar vibrations reach 872 cm⁻¹ at most, so the highest frequency is still the 899 of one that isn't polar."]}, "run_times": {"this_calculation": ["Our DFT code, PBE DFPT Γ-point phonons, permittivity and Born charges with their ground state (12 atoms, 75 k-points): 57 s on 16 vCPUs (Intel Xeon)."]}}